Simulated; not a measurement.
{"formula": "Tl2CeF6", "space_group": "Immm", "property": "refractive index and optical absorption", "method": {"name": "r²SCAN by independent particles, moved to HSE06's gap, without excitons, local fields, phonons or spin–orbit coupling", "program": "dft", "known_error": "In our tests on 54 crystals with direct gaps over 1.2 eV, it missed the refractive index measured below the gap by 3% on average, while Abbe numbers were about a quarter too high, and absorption near the edge was often only half the measured."}, "notes": ["If p, d or f levels of Tl form a band edge, spin–orbit coupling mixes them, which can brighten a weak or forbidden transition, though not one that parity forbids, and can shrink the spread between polarisations. r²SCAN misplaces the f levels of Ce, so the transitions from or to them are unreliable.", "The onsets share the error of HSE06's gap. In our three tests on gaps that end in an empty f level, HSE06 without spin–orbit coupling lay 0 to 1.1 eV above the measured optical gap.", "In our tests on five halides of Tl or Pb, HSE06's gap with the coupling was 0.4 to 1.0 eV narrower than the measured one.", "Coordinates of k are in the reciprocal axes of the conventional cell.", "The remaining notes are on the crystal's structure and ground state.", "Without spin–orbit coupling, the gap in r²SCAN of a halide of Tl or Pb is typically about 10% too narrow."], "caution": "Some of these results are doubtful; see the notes after them.", "structure": {"cell": {"a": 4.076, "b": 6.4, "c": 12.815}, "sites": [["Tl", "4i", 0, 0, 0.3324], ["Ce", "2a", 0, 0, 0], ["F", "4h", 0, 0.307, 0.5], ["F", "8l", 0, 0.2113, 0.1359]], "relaxed_in": "r²SCAN", "starting_structure": "a calculated one, made by putting other elements into a structure from the Materials Project or the Crystallography Open Database and relaxing it with the learned potential PET-OMat"}, "values": {"refractive_index_at_long_wavelengths": 1.83, "electronic_permittivity": 3.37, "refractive_index_at_589_nm": 1.94, "refractive_index_at_589_nm_by_polarisation": {"along a": 1.86, "along b": 1.97, "along c": 1.97}, "birefringence_at_long_wavelengths": 0.074, "birefringence_at_589_nm": 0.112, "abbe_number": null, "onset_of_direct_absorption_at_1_per_μm_eV": 2.83, "onset_above_band_gap_eV": 0.18, "onset_of_direct_absorption_at_10_per_μm_eV": 2.97, "direct_absorption_at_589_nm_per_μm": 0, "efficiency_of_an_ideal_solar_cell_0.5_μm_thick_by_direct_absorption_percent": 6.3}, "ground_state": {"method": "r²SCAN", "program": "dft", "energy_above_hull_meV_per_atom": 0, "magnetic_order": "none"}, "notes_on_the_results": {"notes": ["Every transition is moved up by 1.11 eV, which makes the least direct gap 2.65 eV, as in HSE06. That is also its band gap.", "The transition across r²SCAN's least direct gap, at the zone-boundary point k = (0.5, 0.5, 0.5), is forbidden or nearly so: its Kane energy 2|p|²/m is under 0.01 eV. No transition at that point up to 3.0 eV higher has a mean Kane energy of 1 eV.", "Some polarisation reaches 1 per μm at 2.81 eV, and at 2.92 eV all of them do, a spread of 0.11 eV. By axis, it is first reached at 2.81 eV along a, 2.88 eV along b and 2.92 eV along c.", "Up to 10 eV, the mean ε₂, smoothed by 0.1 eV, has peaks of 3.3 at 3.2 eV, 1.6 at 4.9 eV and 4.7 at 7.1 eV.", "The mean index rises by 0.1355 from 656 to 486 nm, for an Abbe number of 6.9, which doesn't count, since the crystal absorbs at or near those wavelengths.", "Sunlight (AM1.5G) offers 4.5 mA/cm² above the band gap of 2.65 eV, of which a film 500 nm thick on a mirror, with no reflection at its front, absorbs 2.9. With only the radiative loss of a perfect absorber with that gap, a film's efficiency would be 6.3%.", "Spin–orbit coupling, which is left out, narrows the least direct gap by 0.10 eV, and may move the onsets by as much."]}, "run_times": {"this_property": ["HSE06 single point with band energies (9 atoms, 72 k-points, bands at 1 k-point): 54 s on 16 vCPUs (Intel Xeon).", "r²SCAN single point with independent-particle optics (9 atoms, 120 k-points, 60-point k-mesh for the optics, 86 bands, k·p interpolation between the k-points): 54 s on 4 vCPUs (Intel Xeon).", "r²SCAN single point with independent-particle optics (9 atoms, 120 k-points, 1 k-point for the optics, 27 empty bands): 24 s on 4 vCPUs (Intel Xeon).", "Together these used 20 vCPU-minutes."]}}